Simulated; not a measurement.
{"formula": "Mg2C", "space_group": "Fm-3m", "property": "vacancy", "of": {"defect": "C vacancy", "charge": 0}, "method": {"name": "r²SCAN supercell, relaxed in a fixed cell", "program": "dft", "known_error": "In 25 pure metals the vacancy's energy was 0.3 eV from the measured one on average and up to 1.1 eV off, and five vacancies other than O's in compounds with a gap were 0.2 to 1.1 eV too low; no alloy or metallic compound was checked, and of magnetic compounds only two oxides, whose O vacancies were 0.3 and 0.9 eV too high."}, "notes": ["It is in a supercell of 60 atoms that repeats every 10.1 Å.", "This functional tends to spread electrons that may really be localised, with a distortion and a deep level, and no starting structure was made to localise one.", "Only the neutral defect was calculated, though in a crystal with a gap a charged one may cost less.", "The remaining notes are on the crystal's structure and ground state.", "The gap in r²SCAN is typically 20 to 30% too narrow, by our tests."], "caution": "Some of these results are doubtful; see the notes after them.", "values": {"formation_energy_with_its_atom_put_in_its_element_eV": 2.07, "the_same_with_no_atom_moved_eV": 2.8, "element_as": "graphite (space group P6_3/mmc)", "change_of_net_moment_muB": null}, "structure": {"cell": {"a": 5.422}, "sites": [["Mg", "8c", 0.25, 0.25, 0.25], ["C", "4a", 0, 0, 0]], "relaxed_in": "r²SCAN", "starting_structure": "a calculated one from the Materials Cloud three-dimensional crystals database, as copied in the data set Massive Atomic Diversity"}, "ground_state": {"method": "r²SCAN", "program": "dft", "energy_above_hull_meV_per_atom": 161, "magnetic_order": "none"}, "notes_on_the_results": {"notes": ["Relaxing moves the nearest atoms: 8 Mg by 0.10 Å outwards on average.", "It has no moment. A state with 1.2 μB lies 0.10 eV lower in this cell. It was set aside, since it lies higher once each has its estimated correction for band filling. That estimate is rough for such a vacancy, so its moment is unsure. The crystal's gap in r²SCAN is 1.11 eV, and the vacancy leaves 2.0 electrons in the conduction band or near it. Electrons or holes crowd the band of so small a cell, and an estimate of that, 0.84 eV, has been taken off the energy. Even so, the vacancy's energy can lie 0.5 eV from a lone one's.", "A learned potential (PET-OMat) gave DFT its first guess, and found no other low minimum by pushing the atoms around this vacancy.", "The crystal lies above a mixture that has elemental C, so C's chemical potential in it may be above the element's, which would raise the energy by as much."]}, "run_times": {"this_property": ["The learned potential PET-OMat, relaxations of a supercell with a vacancy (59 atoms, 1 defect position): 32 s on 16 vCPUs (Intel Xeon).", "r²SCAN relaxation in a fixed cell, 3 runs (2×2×2 k-mesh): from 7 s (60 atoms, 4 steps) to 38 s (59 atoms, spin-polarised, 5 steps) on 16 vCPUs, summing to 77 s.", "r²SCAN single point, 3 runs (59 atoms): from 12 s (3×3×3 k-mesh) to 21 s (2×2×2 k-mesh, spin-polarised) on 16 vCPUs (AMD EPYC), summing to 54 s.", "r²SCAN single point, 3 runs: from 3 s (3 atoms, 540 k-points) to 19 s (59 atoms, 2×2×2 k-mesh) on 4 vCPUs (AMD EPYC), summing to 26 s.", "Together these used 45 vCPU-minutes.", "Its runs, timed or not, include those on the perfect crystal, but not any shared ones behind its element's energy."]}}